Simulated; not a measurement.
{"formula": "CrF4", "space_group": "P2_1/c", "property": "relaxed structure and formation energy", "method": {"name": "r²SCAN+U+rVV10 (U = 1 eV on Cr)", "program": "dft", "known_error": "On oxides and halides with a U in our tests, it missed measured formation enthalpies by 0.03 eV per atom and volumes by 2% on average; but in 131 F-rich crystals, r²SCAN+rVV10, mostly without a U, made every volume smaller than the measured one, by 6% on average. Its competing phases and elements may have used any of our builds. Put on one zero, their energies agreed within 0.13 meV per atom in nine of ten, but about one magnetic run in fifty ended in another state."}, "notes": ["The hull is built from a list of measured and predicted phases of these elements, in the same method. Most of those were relaxed by a learned potential and then loosely by DFT, which in a few left the potential's cell as it was.", "The energies of the metals with a U, and of O₂, F₂ and Cl₂, each have a shift that is fitted to measured formation enthalpies.", "In our tests on fluorides of Cr and Co, the method favoured the metal's higher valence by about 0.2 eV per metal atom, which bears on the energy above the hull.", "A label such as F1 counts that element's sites, in the structure's order.", "The formation energy is relative to Cr's fitted energy and F₂'s fitted energy.", "In our tests on five chlorides and bromides, the gap in r²SCAN with a U was up to 1.5 eV too narrow. We have tested no fluoride, whose gap may be several eV too narrow.", "r²SCAN+U+rVV10 can choose the wrong magnetic order, or give one to a crystal that really has none."], "caution": "Some of these results are doubtful; see the notes after them.", "values": {"formation_energy_eV_per_atom": -2.565, "energy_above_hull_meV_per_atom": 40, "band_gap_eV": 0.79, "gap_is_direct": true, "least_direct_gap_eV": 0.79, "density_g_per_cm3": 3.69, "volume_Å3_per_atom": 11.51, "magnetic_order": "ferromagnetic", "kind_of_order_is_decided_in_this_method": false, "net_moment_μB_per_formula_unit": 2.0, "dimensions_of_bonding": 2, "is_polar": false, "nearest_neighbours_Å": {"Cr–F": 1.73}, "neighbours": {"Cr": "6 F (2 at 1.73, 2 at 1.87 and 2 at 1.91 Å) [CrF₆ octahedron, uneven bonds]", "F1": "2 Cr at 1.87 and 1.91 Å (138° apart)", "F2": "1 Cr at 1.73 Å"}, "shortest_distances_of_other_pairs_Å": {"Cr–Cr": 3.54}, "lowest_mixture_of_other_formulas": [{"formula": "CrF5", "space_group": "Pbcm", "share_of_atoms": 0.6, "formation_energy_eV_per_atom": -2.287, "structure_is_from": "the Materials Project"}, {"formula": "CrF3", "space_group": "R-3c", "share_of_atoms": 0.4, "formation_energy_eV_per_atom": -3.045, "structure_is_from": "the Materials Project"}], "energy_above_that_mixture_meV_per_atom": 26}, "measured": ["Measured on CrF4 (amorphous): density 2.89 g/cm³.", "Measured on CrF4 (phase not stated): formation enthalpy -1248 kJ/mol.", "Measured on CrF4 (phase not stated): formation enthalpy -1199.5 kJ/mol (298 K).", "Measured on CrF4 (phase not stated): formation enthalpy -298 kcal/mol (298 K).", "Measured on CrF4 (C2/c): volume 12.42 Å³/atom (diffraction)."], "structure": {"cell": {"a": 5.166, "b": 4.771, "c": 5.232, "beta": 116.81}, "sites": [["Cr", "2a", 0, 0, 0], ["F", "4e", 0.1148, 0.1883, 0.358], ["F", "4e", 0.3451, 0.6396, 0.6249]], "relaxed_in": "r²SCAN+U+rVV10 (U = 1 eV on Cr)", "before_relaxation": {"source": "a calculated one from the Open Quantum Materials Database", "space_group": "P2_1/c", "cell": {"a": 4.903, "b": 4.647, "c": 5.11, "beta": 118.02}, "sites": [["Cr", "2a", 0, 0, 0], ["F", "4e", 0.1285, 0.169, 0.3756], ["F", "4e", 0.3662, 0.6509, 0.6253]]}}, "notes_on_the_results": {"notes": ["DFT reaches this structure both by itself and after a learned potential has taken the relaxation's first steps. No distortion of lower symmetry was looked for, except any that an order of spins or orbitals brings, so the crystal may be unstable against one.", "The lowest orders that were compared lie within 1 meV per magnetic atom of each other, so in this method the crystal would order only below about 10 K, if at all, unless other pairs of spins couple more strongly.", "Through its 6 F, Cr shares corners with 4 Cr (Cr–F–Cr 138°).", "The strongest bonds, judged by their lengths, form layers, and the shortest contact between those is F–F at 2.82 Å.", "The crystal lies 40 meV per atom above another structure of this formula, a measured one (COD 1535142) in space group C2/c. That structure has a formation energy of −2.605 eV per atom and 11.7 Å³ per atom, and is listed with 40 atoms in its primitive cell. On its own mesh of k-points, that structure's gap is 1.3 eV in r²SCAN+U+rVV10 (a full calculation may find another magnetic order, and a gap that differs by about 1 eV).", "The magnetic order is undecided, since the lowest states are too close to rank with confidence.", "The gap depends on the order: in r²SCAN+U+rVV10 and on the same k-points, another state, with opposed spins and no net moment, has a gap that is 0.10 eV wider.", "Occupations of the d shells' natural orbitals, out of 1 for each spin, with U = 1 eV on Cr: Cr, majority 0.96 × 2, 0.37, 0.35, 0.26 and minority 0.31, 0.23, 0.21, 0.17, 0.10.", "The electrons with a U may settle in several states, and this is the lowest that a search found in this cell.", "The band gap is direct, at Γ. Both edges of the gap belong to the majority spin. The valence bands are as high at a point near k = (0.15, 0, 0.08), to within 0.01 eV. Here k is in the reciprocal axes of the conventional cell."]}, "run_times": {"relaxation_and_ground_state": ["The learned potential PET-OMat, first guess at the structure, which DFT may not use (10 atoms): 17 s on 4 vCPUs (Intel Xeon).", "r²SCAN+U+rVV10 single point, 14 runs (10 atoms): from 5 s (120 k-points, light settings) to 18 s (120 k-points, spin-polarised, light settings) on 4 vCPUs, summing to 3.0 min.", "r²SCAN+U+rVV10 single point, 11 runs (spin-polarised): from 8 s (10 atoms, 384 k-points) to 24 s (20 atoms, 63 k-points, light settings) on 16 vCPUs, summing to 2.0 min.", "r²SCAN+U+rVV10 search for the lowest filling of the orbitals, 3 runs (10 atoms, spin-polarised, light settings): from 8 s to 2.1 min (both of those: 3×3×3 k-mesh) on 4 vCPUs (Intel Xeon), summing to 3.0 min.", "r²SCAN+U+rVV10 relaxation, 7 runs (spin-polarised): from 11 s (10 atoms, 162 k-points, 2 steps) to 37 s (20 atoms, 168 k-points, 6 steps) on 16 vCPUs, summing to 2.3 min.", "r²SCAN+U+rVV10 single point with band energies, 2 runs (10 atoms, 336 k-points, spin-polarised): 13 s (bands at 16 k-points) and 14 s (bands at 289 k-points) on 16 vCPUs (AMD EPYC).", "Together these used 1.7 vCPU-hours."]}}